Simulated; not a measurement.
{"formula": "Pd4Pt4In", "space_group": "I4/mmm", "property": "Bader charges", "method": {"name": "r²SCAN, with Bader's analysis of the density", "program": "our DFT code", "known_error": "In our tests on over 100 crystals, our DFT code's and VASP's mean charges of an element differed by 0.01 e in the median, and by about 0.3 e at most, in perchlorates, where our DFT code's match a calculation with all the electrons."}, "notes": ["A Bader charge is not an oxidation state: in a salt it's usually smaller, and in an alloy it also counts how the atoms share the space.", "Our own script averages the atoms' charges, and gives any maximum of the density on a bond between two like atoms of a non-metal or metalloid to those atoms.", "Electrons between the atoms, as in an electride, count as an atom's unless the density has a maximum there.", "The values leave out spin–orbit coupling."], "values": {"mean_charges_e": {"Pd": -0.04, "Pt": -0.22, "In": 1.01}, "mean_basin_volumes_Å3": {"Pd": 14.8, "Pt": 16.7, "In": 13.4}}, "structure": {"cell": {"a": 8.465, "c": 3.888}, "sites": [["Pd", "8h", 0.3328, 0.3328, 0], ["Pt", "8i", 0.3353, 0, 0], ["In", "2a", 0, 0, 0]], "relaxed_in": "r²SCAN", "starting_structure": "a calculated one from the Alexandria database"}, "ground_state": {"method": "r²SCAN", "program": "our DFT code", "energy_above_hull_meV_per_atom": 1, "magnetic_order": "none"}, "run_times": {"this_property": ["Our DFT code, r²SCAN single point with Bader charges (9 atoms, 648 k-points): 28 s on 4 vCPUs (AMD EPYC)."]}}